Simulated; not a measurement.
{"formula": "Na2B8O13", "space_group": "P2_1/c", "property": "relaxed structure and ground state", "method": {"name": "r²SCAN", "program": "dft", "in_general": "The crystal is relaxed with density functional theory in a plane-wave PAW code, using r²SCAN, a meta-GGA functional, with spin. DFT starts from a learned potential's guess (PET-MAD or PET-OMat) where that lies near the starting structure, and from the starting structure too where the guess goes far. A few collinear magnetic orders are tried wherever a moment survives, and the relaxation keeps the starting symmetry unless such an order lowers it. All this is at 0 K, for perfectly ordered crystals, without zero-point energy, spin–orbit coupling, a Hubbard U or long-range dispersion forces."}, "structure": {"cell": {"a": 8.38, "b": 17.788, "c": 6.502, "beta": 97.52}, "sites": [["Na", "4e", 0.0245, 0.1356, 0.4025], ["Na", "4e", 0.426, 0.6, 0.4559], ["B", "4e", 0.0247, 0.6726, 0.5181], ["B", "4e", 0.1849, 0.0817, 0.9268], ["B", "4e", 0.1957, 0.0118, 0.581], ["B", "4e", 0.2288, 0.2172, 0.9107], ["B", "4e", 0.2595, 0.5059, 0.7327], ["B", "4e", 0.2616, 0.746, 0.9644], ["B", "4e", 0.3144, 0.6086, 0.9882], ["B", "4e", 0.4711, 0.2019, 0.4406], ["O", "4e", 0.0362, 0.1032, 0.0126], ["O", "4e", 0.0642, 0.23, 0.9078], ["O", "4e", 0.1406, 0.0627, 0.7083], ["O", "4e", 0.1711, 0.6892, 0.4543], ["O", "4e", 0.1866, 0.0349, 0.3753], ["O", "4e", 0.2033, 0.6757, 0.9579], ["O", "4e", 0.248, 0.5587, 0.1347], ["O", "4e", 0.2737, 0.0214, 0.041], ["O", "4e", 0.2942, 0.1487, 0.9315], ["O", "4e", 0.3105, 0.2167, 0.3909], ["O", "4e", 0.3274, 0.574, 0.7884], ["O", "4e", 0.426, 0.7404, 0.4823], ["O", "4e", 0.4733, 0.6324, 0.0871]], "relaxed_in": "r²SCAN", "starting_structure": "a measured one from the Crystallography Open Database", "before_relaxation": {"space_group": "P2_1/c", "cell": {"a": 8.429, "b": 17.796, "c": 6.542, "beta": 96.49}, "sites": [["Na", "4e", 0.0367, 0.1374, 0.4181], ["Na", "4e", 0.4234, 0.5994, 0.459], ["B", "4e", 0.0231, 0.6733, 0.5148], ["B", "4e", 0.1859, 0.0818, 0.9384], ["B", "4e", 0.199, 0.0115, 0.5938], ["B", "4e", 0.2327, 0.216, 0.9183], ["B", "4e", 0.2561, 0.5058, 0.7429], ["B", "4e", 0.2626, 0.7448, 0.9731], ["B", "4e", 0.3181, 0.6079, 0.9918], ["B", "4e", 0.4724, 0.2023, 0.4463], ["O", "4e", 0.0363, 0.1046, 0.0232], ["O", "4e", 0.0693, 0.2287, 0.9068], ["O", "4e", 0.1474, 0.0622, 0.7236], ["O", "4e", 0.171, 0.691, 0.4608], ["O", "4e", 0.1824, 0.0334, 0.3888], ["O", "4e", 0.2062, 0.6745, 0.969], ["O", "4e", 0.2563, 0.5578, 0.1435], ["O", "4e", 0.2702, 0.0218, 0.0526], ["O", "4e", 0.2964, 0.148, 0.9417], ["O", "4e", 0.3143, 0.2179, 0.403], ["O", "4e", 0.3257, 0.573, 0.7921], ["O", "4e", 0.4237, 0.7405, 0.4891], ["O", "4e", 0.4761, 0.6324, 0.0766]]}}, "values": {"volume_Å3_per_atom": 10.45, "density_g_per_cm3": 2.35, "formation_energy_eV_per_atom": -2.567, "cohesive_energy_eV_per_atom": 6.42, "band_gap_eV": 6.18, "least_direct_gap_eV": 6.18, "magnetic_order": "none"}, "measured": ["The calculation began from the structure of COD 8103738 (Zeitschrift fuer Kristallographie (149,1979-) 217 444 2002)."], "notes_on_the_results": {"notes": ["Relaxed Na₂B₈O₁₃: space group P2_1/c, 92 atoms in the primitive cell, 10.45 Å³ per atom, 2.35 g/cm³", "Neighbours: Na1 has 8 O at 2.27 to 2.83 Å. Na2 has 8 O at 2.46 to 2.88 Å. B1, B3, B4, B5, B6 and B8 have 3 O at 1.34 to 1.40 Å. B2 and B7 have 4 O at 1.45 to 1.51 Å. O1, O2, O3, O11, O12 and O13 have 2 B at 1.34 to 1.48 Å (117 to 134° apart) and 1 Na at 2.41 to 2.61 Å. O4, O7 and O8 have 2 B at 1.36 to 1.46 Å (122 to 132° apart) and 2 Na at 2.51 to 2.88 Å. O5 has 2 B at 1.38 and 1.39 Å (121° apart) and 1 Na at 2.27 Å. O6 and O9 have 2 B (1 at 1.34 and 1 at 1.50 to 1.51 Å) (119 to 121° apart) and 1 Na at 2.33 to 2.52 Å. O10 has 2 B at 1.37 Å (129° apart) and 1 Na at 2.81 Å. The shortest Na–B distance is 2.79 Å and Na–Na 3.79 Å.", "Formation energy: −2.567 eV per atom, from bcc Na (space group Im-3m), α-rhombohedral B (space group R-3m) and O₂ molecules.", "Cohesive energy: 6.42 eV per atom, from free atoms. The elements' own are Na 1.08, B 6.19, O 2.84.", "Magnetism: no moments survive from a start with parallel spins.", "Band gap (r²SCAN): 6.18 eV, direct, at Γ."]}, "run_times": {"this_calculation": ["The learned potential PET-MAD, first guess at the structure, which DFT may not use (92 atoms): 47 s on 4 vCPUs (AMD EPYC).", "r²SCAN single point, 2 runs (92 atoms): 25 s (48 k-points) and 42 s (12 k-points, spin-polarised) on 16 vCPUs.", "r²SCAN relaxation (92 atoms, 12 k-points, 7 steps): 67 s on 16 vCPUs (Intel Xeon).", "r²SCAN single point with band energies, 2 runs (92 atoms, 12 k-points): 15 s (bands at 5 k-points) and 65 s (bands at 42 k-points) on 16 vCPUs (Intel Xeon).", "Together these used 60 vCPU-minutes."]}}